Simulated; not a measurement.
{"film": "amorphous In₂O₃", "guest": "Ru", "charge": "+4", "method": "Plane-wave PAW DFT in our DFT code, at Γ, in fixed periodic cells with one added atom of the guest. Many starts were proposed by a learned potential, and r²SCAN found every structure here, with a cutoff of 330 eV, coarse grids and a held total spin. Energies are single points at those structures, with a free spin and the program's search for lower electronic states, in r²SCAN, r²SCAN+rVV10 and PBEsol at 570 eV, and in HSE06 and DD-PBE0 at 510 eV. (The cutoffs are smooth, and the program's warnings quote their upper ends, 10% higher.) Another method may prefer another site, spin or path than r²SCAN's. DD-PBE0 is PBE0 with 1/ε∞ of exact exchange, here 0.23. A full shell with a wide gap was tested for a magnetic state only in r²SCAN. There is no spin–orbit coupling, and no thermal or zero-point term. A cell's highest filled and lowest empty Kohn–Sham levels are given where they lie at the guest, shifted for its images, which can put them outside the gap.", "cells": "The film is modelled by 6 periodic cells, with no surface, which were chosen from 8 for a low energy and a wide gap. First the learned potential PET-MAD-S 1.6 quenched them from the melt at a median rate of about 60 K/ps, with springs to keep hot anions from pairing. r²SCAN, in an earlier build of our DFT code, then aged each by keeping whichever of over 100 local disturbances lowered it, and r²SCAN+rVV10 relaxed it to zero stress. This record uses 2 of them.", "check_against_measurements": "This film and charge haven't been checked. In the method's main check, which it missed, singly charged ions' barriers in SiO₂ and As₂Se₃ were about a quarter too low. Six looser comparisons were from 56% too low to 31% too high, and four disputed or doubtful measurements were missed by factors of 2 to 9.", "known_errors": "Cells' barriers scatter by a median 21% of their mean. A missed chain leaves a barrier too high, and a missed site too low. Searched twice as hard from another seed, 11 barriers under 2.8 eV moved by a mean of 7% (37% at worst). Higher ones are usually too high: 11 moved by a mean of 12% (39% at worst), mostly downwards. The RPA, at r²SCAN's structures, differed from 113 full shells' barriers by a mean of 4%, and VASP's r²SCAN from 14 barriers by 1%. In cells four times as large, 9 barriers at charge +1 moved by a mean of 1.4%, and 3 other saddles weren't found again. Real films have rarer and deeper traps, and other defects, than a few small cells do.", "film_alone": {"atoms_in_a_cell": {"In": 42, "O": 63}, "density_g_per_cm3": 7.13, "r²SCAN_permittivity_at_Γ_as_a_median_of_three_cells": {"static": 15.25, "optical": 4.4}, "gap_at_Γ_eV": {"r²SCAN": 1.14, "r²SCAN+rVV10": 1.1, "PBEsol": 0.56, "HSE06": 2.1, "DD-PBE0": 2.64}}, "definitions": "A cell's barrier is the highest top on the lowest chain of hops found that takes the guest from its lowest site to a site at least 10 Å away, and counts from the lowest site. The search, in r²SCAN, pulled the guest from the low sites in many directions, ran elastic bands between some of them, converged the saddles that mattered, and relaxed to both sides of each. The other methods were run only at the first site and r²SCAN's one or two highest tops, so they can miss their own highest. It's that atom's own barrier, with no field and no other defect. The charge is the whole cell's, and the barrier has no correction for its images. The film's strain energy is that of its atoms as they stand, with the guest taken away, over the untouched film. Its lasting change compares the last site with the first, each emptied and relaxed. Two of the film's atoms count as bonded up to 0.33 Å over their covalent radii's sum, unless both are Si, Ge, B or P and they share two or more N, O or C neighbours. A bond is listed as broken or made only if their distance also changes by over 0.5 Å, and a metal's contacts with metals, Si or Ge aren't listed.", "this_charge's_mean_energy_over_the_stablest_at_mid-gap_eV": {"r²SCAN": 0.0, "HSE06": 0.0}, "methods_spread_percent_of_r²SCAN's": 6, "methods_agree_on_the_cells'_order": true, "rates": {"about": "log₁₀ of the rate a second of such a move, from each method's mean barrier, with an assumed prefactor of 10¹³ a second, no field, and the film and the charge unchanged. An error of 0.2 eV is 1.5 powers of ten at 400 °C.", "100 °C": {"r²SCAN": -47.4, "r²SCAN+rVV10": -47.9, "PBEsol": -47.5, "HSE06": -44.0, "DD-PBE0": -44.4, "r²SCAN's_slowest_and_fastest_cells": [-63.2, -31.6]}, "400 °C": {"r²SCAN": -20.5, "r²SCAN+rVV10": -20.8, "PBEsol": -20.5, "HSE06": -18.6, "DD-PBE0": -18.8, "r²SCAN's_slowest_and_fastest_cells": [-29.2, -11.7]}}, "by_cell": {"cell 1": {"search": "10 paths that a learned potential proposed, 194 pulls and 15 bands met 201 sites and 32 converged saddles, in 11,720 force calls, of which the last 5,251 gained little or nothing.", "r²SCAN": {"lowest_site": {"film's_bonds_changed": {"broken": {"In–O": 4}, "made": {"In–O": 2}}, "neighbours_Å": "O 1.91, O 1.95, O 1.99, O 2.08, O 2.08, O 2.11", "guest's_Bader_charge_e": 1.75, "cell's_moment_μB": 2.0, "guest's_Hirshfeld_moment_μB": 1.39, "highest_filled_level": {"over_the_film's_valence_edge_eV": -0.06, "share_on_the_guest": 0.63}, "film's_strain_energy_eV": 6.67, "atoms_within_3.6_Å_of_the_guest_xyz": "O 1.41 0.33 -1.25; O -1.33 -0.37 1.38; O 1.10 -1.57 0.53; O 1.04 1.04 1.47; O -1.28 -0.94 -1.35; O -1.27 1.56 -0.65; In -0.48 0.57 -2.61; In 0.92 -0.85 2.48; In -0.28 2.79 0.76; In -3.01 0.05 -0.29; In 3.04 -1.14 -0.49; O 1.55 3.15 -0.19; In 0.44 -3.51 -0.31"}, "highest_top": {"distance_from_the_lowest_site_Å": 5.6, "film's_bonds_changed_since_then": {"broken": {"In–O": 5}, "made": {"In–O": 6}}, "neighbours_Å": "O 1.75, O 1.83, O 1.99, O 2.17, In 2.80, In 2.88", "guest's_Bader_charge_e": 1.59, "cell's_moment_μB": 2.0, "guest's_Hirshfeld_moment_μB": 1.3, "highest_filled_level": {"over_the_film's_valence_edge_eV": -0.67, "share_on_the_guest": 0.48}, "film's_strain_energy_eV": 6.76, "atoms_within_3.6_Å_of_the_guest_xyz": "O -0.61 -1.63 -0.19; O 1.37 1.11 -0.51; O -1.25 1.24 -0.94; O -0.40 -0.05 2.13; In 1.08 1.73 1.91; O 2.05 -1.94 0.53; In 2.23 -1.22 -1.35; In -1.51 -1.96 1.80; In 0.42 1.99 -2.33; In -2.71 -0.33 -1.57; O -3.03 -1.05 0.66; O -0.61 2.99 1.46; O 2.46 0.18 2.32; O -1.46 -1.47 -2.84; O 1.54 -0.50 -3.14"}, "hops": [{"top_eV": 2.45, "neighbours_at_the_top_Å": "O 1.75, O 1.80, O 1.90, O 1.95", "next_site_eV": 1.34, "neighbours_there_Å": "O 1.86, O 1.92, O 1.97, O 2.04, O 2.06, O 2.08", "guest_moves_Å": 3.3, "film's_largest_move_Å": 2.5, "lesser_sites_passed": 7}, {"top_eV": 2.98, "neighbours_at_the_top_Å": "O 1.76, O 1.78, O 1.81, In 2.79", "next_site_eV": 1.21, "neighbours_there_Å": "O 1.83, O 1.92, O 1.97, O 2.05, O 2.10, O 2.15", "guest_moves_Å": 0.3, "film's_largest_move_Å": 1.9, "lesser_sites_passed": 1}, {"top_eV": 2.57, "top_is": "the highest point of a pull or a band, as no saddle converged", "neighbours_at_the_top_Å": "O 1.82, O 1.83, O 1.94, O 2.06, O 2.24", "next_site_eV": 0.25, "neighbours_there_Å": "O 1.91, O 1.94, O 2.01, O 2.02, O 2.04, O 2.18", "guest_moves_Å": 2.9, "film's_largest_move_Å": 2.6, "lesser_sites_passed": 1}, {"top_eV": 3.3, "neighbours_at_the_top_Å": "O 1.75, O 1.83, O 1.99, O 2.17, In 2.80, In 2.88", "next_site_eV": 1.28, "neighbours_there_Å": "O 1.92, O 1.96, O 2.00, O 2.00, O 2.09, O 2.25, In 2.70", "guest_moves_Å": 3.2, "film's_largest_move_Å": 0.9, "lesser_sites_passed": 2}, {"top_eV": 3.02, "neighbours_at_the_top_Å": "O 1.83, O 1.88, O 1.94, O 1.97, O 2.60, In 2.67", "next_site_eV": 1.27, "neighbours_there_Å": "O 1.92, O 1.95, O 2.02, O 2.05, O 2.10, O 2.12, In 2.69", "guest_moves_Å": 2.2, "film's_largest_move_Å": 1.5, "lesser_sites_passed": 1}, {"top_eV": 3.07, "neighbours_at_the_top_Å": "O 1.76, O 1.85, O 1.89, O 2.63", "next_site_eV": 0.91, "neighbours_there_Å": "O 1.86, O 1.95, O 1.99, O 2.02, O 2.14, O 2.17, In 2.68", "guest_moves_Å": 2.2, "film's_largest_move_Å": 0.9, "lesser_sites_passed": 1}], "film's_bonds_changed_at_the_end": {"broken": {"In–O": 2}, "made": {"In–O": 2}}, "lasting_change_in_the_film_eV": -0.2}}, "cell 2": {"search": "566 pulls and 23 bands met 532 sites and 28 converged saddles, in 36,248 force calls, of which the last 3,024 gained little or nothing.", "r²SCAN": {"first_site": {"film's_bonds_changed": {"broken": {"In–O": 43}, "made": {"In–O": 47}}, "neighbours_Å": "O 1.85, O 1.92, O 1.96, O 1.98, O 2.02, O 2.06", "guest's_Bader_charge_e": 2.08, "cell's_moment_μB": 2.0, "guest's_Hirshfeld_moment_μB": 1.85, "film's_strain_energy_eV": 7.54, "atoms_within_3.6_Å_of_the_guest_xyz": "O 1.81 -0.09 0.39; O -1.80 0.05 -0.67; O 0.54 1.47 -1.19; O -0.50 1.22 1.47; O 0.15 -1.22 -1.61; O -0.49 -1.27 1.55; In -2.63 1.22 0.98; In 2.71 1.64 -0.67; In 1.17 -2.92 -0.88; In -1.90 -1.71 -2.04; In -0.13 0.09 3.27; In -0.03 3.27 1.06; O -1.76 2.95 -0.20; In -1.03 2.51 -2.16; In 0.88 0.03 -3.38; In -2.36 -2.33 1.13; O -0.63 -3.49 0.28"}, "highest_top": {"distance_from_the_lowest_site_Å": 6.0, "film's_bonds_changed_since_then": {"broken": {"In–O": 28}, "made": {"In–O": 28}}, "neighbours_Å": "O 1.80, O 1.96, O 1.96, O 2.05, O 2.49", "guest's_Bader_charge_e": 1.67, "cell's_moment_μB": 4.0, "guest's_Hirshfeld_moment_μB": 2.59, "highest_filled_level": {"over_the_film's_valence_edge_eV": -0.3, "share_on_the_guest": 0.37}, "film's_strain_energy_eV": 8.37, "atoms_within_3.6_Å_of_the_guest_xyz": "O -1.77 0.18 -0.33; O 1.56 -0.70 0.95; O 0.30 -0.60 -1.84; O 0.26 1.60 1.25; O -1.06 -1.20 1.91; In -1.61 0.83 2.03; In 2.39 1.35 0.56; In 2.05 -1.91 -0.84; O 1.48 2.48 -1.13; In -1.82 -1.16 -2.26; O 2.88 0.03 -1.28; O 0.46 -3.18 -0.54; In 0.74 -1.18 3.02; In 1.77 1.06 -2.70; O -2.28 2.49 0.71"}, "hops": [{"top_eV": 4.49, "neighbours_at_the_top_Å": "O 1.79, O 1.86, O 1.94, O 2.02, O 2.40, O 2.46", "next_site_eV": 0.75, "neighbours_there_Å": "O 1.83, O 1.92, O 1.99, O 2.01, O 2.06, O 2.07", "guest_moves_Å": 2.5, "film's_largest_move_Å": 1.8, "lesser_sites_passed": 2}, {"top_eV": 3.29, "neighbours_at_the_top_Å": "O 1.81, O 1.90, O 1.91, O 2.04, O 2.14, O 2.60", "next_site_eV": 1.5, "neighbours_there_Å": "O 1.86, O 1.89, O 1.96, O 2.02, O 2.03, O 2.04", "guest_moves_Å": 2.9, "film's_largest_move_Å": 2.3, "lesser_sites_passed": 3}, {"top_eV": 5.64, "top_is": "the highest point of a pull or a band, as no saddle converged", "neighbours_at_the_top_Å": "O 1.80, O 1.96, O 1.96, O 2.05, O 2.49", "next_site_eV": 2.14, "neighbours_there_Å": "O 1.89, O 1.92, O 1.93, O 1.98, O 2.02, O 2.18", "guest_moves_Å": 3.6, "film's_largest_move_Å": 1.5, "lesser_sites_passed": 1}, {"top_eV": 5.34, "top_is": "the highest point of a pull or a band, as no saddle converged", "neighbours_at_the_top_Å": "O 1.83, O 1.89, O 1.93, O 1.96, O 2.25, O 2.51, In 2.67", "next_site_eV": 2.43, "neighbours_there_Å": "O 1.82, O 1.97, O 2.00, O 2.01, O 2.03, O 2.04", "guest_moves_Å": 0.6, "film's_largest_move_Å": 2.4, "lesser_sites_passed": 5}, {"top_eV": 4.9, "top_is": "the highest point of a pull or a band, as no saddle converged", "neighbours_at_the_top_Å": "O 1.74, O 1.78, O 1.83, O 2.48, O 2.51", "next_site_eV": 1.51, "neighbours_there_Å": "O 1.84, O 1.87, O 1.90, O 1.92, O 2.14", "guest_moves_Å": 1.9, "film's_largest_move_Å": 2.4, "lesser_sites_passed": 6}, {"top_eV": 4.73, "top_is": "the highest point of a pull or a band, as no saddle converged", "neighbours_at_the_top_Å": "O 1.84, O 1.93, O 1.95, O 1.95, O 2.01", "next_site_eV": 2.5, "neighbours_there_Å": "O 1.89, O 1.92, O 1.96, O 1.98, O 2.07, O 2.08", "guest_moves_Å": 3.6, "film's_largest_move_Å": 1.7, "lesser_sites_passed": 3}], "film's_bonds_changed_at_the_end": {"broken": {"In–O": 56}, "made": {"In–O": 56}}, "lasting_change_in_the_film_eV": 2.27}}}, "doubts": ["Some of these results are doubtful; see the notes after them."], "notes_on_the_results": {"doubts": ["At the lowest site in cell 1, the program questions the state or energy in PBEsol (changed_orbitals).", "At the lowest site in cell 2, in r²SCAN, r²SCAN+rVV10 and PBEsol, an electron lies in the film, away from the guest.", "At the lowest site in cell 2, the state in r²SCAN, r²SCAN+rVV10, PBEsol, HSE06 and DD-PBE0 has a moment of about 2 μB, but the structure was found with 4.", "At the lowest site in cell 2, the program questions the state or energy in HSE06 and DD-PBE0 (changed_orbitals).", "At the highest top in cell 2, in PBEsol, an electron lies in the film, away from the guest.", "At the highest top in cell 2, the state in PBEsol has a moment of about 3 μB, but the structure was found with 4.", "The highest top in cell 2 is the highest point of a pull or a band, as no saddle converged, so it's rough, and more often too high than too low.", "In cell 2 the guest leaves the film damaged, so a lower way probably exists, which may be a collective one."]}, "run_times": ["further relaxations at one charge, in r²SCAN at the searches' cutoff, in our DFT code, 2 runs (106 atoms): 2,136 to 4,213 s each on 16 vCPUs (AMD EPYC, Intel Xeon Platinum 8488C).", "a stretch of the search for hops, in r²SCAN at the searches' cutoff, in our DFT code, 6 runs (106 atoms): 6,965 to 10,930 s each on 16 vCPUs (Intel Xeon, Intel Xeon 6975P-C).", "searches for saddles and their ends with a learned potential, and not DFT, 4 runs (106 atoms): 523 to 868 s each on one shared H100.", "saddles from proposed paths, in r²SCAN at the searches' cutoff, in our DFT code (106 atoms): 8,809 s on 16 vCPUs (Intel Xeon).", "a stretch of the search for hops, in r²SCAN at the searches' cutoff, in our DFT code, 3 runs (106 atoms): 1,357 to 3,151 s each on one H100.", "bands that could complete a lower chain, in r²SCAN at the searches' cutoff, in our DFT code (106 atoms): 88 s on one H100.", "single points in r²SCAN, with the search for lower states, in our DFT code, 8 runs (105 to 106 atoms): 131 to 1,695 s each on 8 vCPUs (AMD EPYC, Intel Xeon).", "single points in r²SCAN, then r²SCAN+rVV10, then PBEsol, with the search for lower states, in our DFT code, 4 runs (106 atoms): 273 to 623 s each on 8 vCPUs (AMD EPYC, Intel Xeon).", "single points in HSE06, then DD-PBE0, with the search for lower states, in our DFT code, 4 runs (106 atoms): 38 to 41 s each on one H100.", "relaxations of the film with the guest taken out, in r²SCAN at the searches' cutoff, in our DFT code, 2 runs (105 atoms): 300 to 371 s each on 4 vCPUs (AMD EPYC)."]}